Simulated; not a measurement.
{"formula": "Rb4Cd3Br10", "space_group": "I4/mmm", "property": "orbital make-up of the electronic states", "method": {"name": "r²SCAN+rVV10, with Löwdin's projections of the states", "program": "our DFT code", "known_error": "In our tests on 61 crystals, our DFT code and VASP agreed within 0.05 eV on a centre and 1 point on a share nine times in ten, but another choice of orbitals often changes a share by 10 to 60% of itself, and typically moves a centre by 0.1 eV, or by 0.3 for an early metal's d and 0.7 for a metal's p."}, "notes": ["Our DFT code projects the states on free atoms' orbitals, made orthogonal by Löwdin's method, and our own script averages over energy, so counts and shares are approximate.", "A shell's centre is the mean energy of the middle 80% of its filled states, over all its element's atoms, and its marks are the means around their 10% and 90% points. Its count includes its share of the bonds, so a formally empty shell has one too.", "In our tests against measurement (in arXiv:1505.05245 and arXiv:2007.11150), r²SCAN put the d states of Zn and Cd 1.6 to 3.2 eV too high.", "Energies are from the valence-band top, and states are counted down to −17 eV. A shell may have gaps between its marks, so its centre is a mean and needn't be a level. Weight in a distant band can pull a mark far out, and the centre too.", "The shares of the highest filled and the lowest empty state are means over any states that are degenerate with them. Those within 0.3 eV can differ, since a flatter band nearby can outweigh that state.", "These states are calculated without spin–orbit coupling, which would split Br 4p and Rb 4p.", "The remaining notes are on the crystal's structure and ground state.", "The gap of a halide in r²SCAN+rVV10 is typically 25 to 35% too narrow, by our tests."], "caution": "Some of these results are doubtful; see the notes after them.", "structure": {"cell": {"a": 5.461, "c": 38.403}, "sites": [["Rb", "4e", 0, 0, 0.3019], ["Rb", "4e", 0, 0, 0.4321], ["Cd", "2a", 0, 0, 0], ["Cd", "4e", 0, 0, 0.1442], ["Br", "4c", 0, 0.5, 0], ["Br", "4e", 0, 0, 0.071], ["Br", "4e", 0, 0, 0.2139], ["Br", "8g", 0, 0.5, 0.1383]], "relaxed_in": "r²SCAN+rVV10", "starting_structure": "a calculated one from the Alexandria database"}, "values": {"filled_shells": {"Rb 4p": {"electrons_per_atom": 6.0, "centre_eV": -9.41, "lower_mark_eV": -9.5, "upper_mark_eV": -9.3}, "Cd 4d": {"electrons_per_atom": 10.0, "centre_eV": -7.28, "lower_mark_eV": -7.5, "upper_mark_eV": -7.1}, "Br 4p": {"electrons_per_atom": 5.7, "centre_eV": -1.24, "lower_mark_eV": -3.1, "upper_mark_eV": -0.3}}, "shares_within_0.3_eV_of_the_valence_band_top_percent": {"Br 4p": 97, "Cd 4d": 3, "the rest": 1}, "shares_within_0.3_eV_of_the_conduction_band_bottom_percent": {"Br 4p": 12, "the rest": 88}, "shares_of_the_highest_filled_state_percent": {"Br 4p": 91, "Cd 4d": 8}, "shares_of_the_lowest_empty_state_percent": {"Br 4p": 9, "the rest": 91}}, "ground_state": {"method": "r²SCAN+rVV10", "program": "our DFT code", "energy_above_hull_meV_per_atom": 37, "magnetic_order": "none"}, "notes_on_the_results": {"notes": ["The highest energy at which Rb 4p holds most of the states is −9.33 eV, and the next band begins 1.60 eV above that.", "The rest of the states lies in shells that aren't named, such as most elements' outer s, or in no orbital, as between the atoms. At the conduction-band bottom it is so large that the named shells are a poor description. Most metals' empty p shells aren't projected on, so their neighbours' counts and shares take in part of that weight."]}, "run_times": {"this_property": ["Our DFT code, r²SCAN+rVV10 single point with density of states (17 atoms, 5×5×5 k-mesh, 10×10×10 k-mesh for the density of states): 45 s on 16 vCPUs (AMD EPYC)."]}}